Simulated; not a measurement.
{"formula": "Ba2Mn2OSe2F2", "space_group": "I4/mmm", "property": "dielectric response", "method": {"name": "r²SCAN finite displacements for the vibrations and the Born charges, by forces and Berry phases, and HSE06 perturbation theory for the electronic permittivity, at 0 K, in its magnetic order", "program": "dft", "known_error": "In our tests of this method on magnetic insulators in which HSE06 gave a value, most of them with a U, the electronic permittivity was typically 5% from the measured one (12 crystals, whose mean errors reached 10%), and the static one typically 7% (15, many measured at room temperature, whose mean errors reached 21%)."}, "notes": ["The indices and the reflectance, at normal incidence, hold well below the gap and above the vibrations, and the polarisability is by Clausius and Mossotti's relation. A single permittivity is a mean over directions, and the single index and the reflectance follow from the mean electronic permittivity. The principal indices are listed lowest first, and the birefringence is their spread.", "Tensors have x along a and y in the plane of a and b, and a Born tensor is that of the atom at its site's listed position, with a row for each direction of the field.", "The listed frequencies are harmonic, at Γ and transverse, with each degenerate set given once. Stability away from Γ wasn't calculated.", "The remaining notes are on the crystal's structure and ground state.", "r²SCAN can choose the wrong magnetic order, or give one to a crystal that really has none."], "caution": "Some of these results are doubtful; see the notes after them.", "structure": {"cell": {"a": 4.239, "c": 19.89}, "sites": [["Ba", "4e", 0, 0, 0.1715], ["Mn", "4c", 0, 0.5, 0], ["O", "2a", 0, 0, 0], ["Se", "4e", 0, 0, 0.4073], ["F", "4d", 0, 0.5, 0.25]], "relaxed_in": "r²SCAN", "starting_structure": "a calculated one from the Materials Project"}, "values": {"static_permittivity": 18.1, "electronic_permittivity": 4.59, "ionic_permittivity": 13.5, "refractive_index": 2.14, "principal_refractive_indices": [2.005, 2.209, 2.209], "birefringence": 0.204, "reflectance_below_the_gap": 0.132, "electronic_polarisability_Å3_per_formula_unit": 23.3, "static_permittivity_tensor": [[18.8, 0, 0], [0, 18.8, 0], [0, 0, 16.6]], "electronic_permittivity_tensor": [[4.88, 0, 0], [0, 4.88, 0], [0, 0, 4.02]], "born_charges_e": [{"site": "Ba", "mean": 2.89, "tensor": [[2.63, 0, 0], [0, 2.63, 0], [0, 0, 3.39]]}, {"site": "Mn", "mean": 2.42, "tensor": [[3.03, 0, 0], [0, 2.91, 0], [0, 0, 1.31]]}, {"site": "O", "mean": -2.63, "tensor": [[-3.39, 0, 0], [0, -3.39, 0], [0, 0, -1.1]]}, {"site": "Se", "mean": -2.28, "tensor": [[-2.52, 0, 0], [0, -2.52, 0], [0, 0, -1.8]]}, {"site": "F", "mean": -1.71, "tensor": [[-1.39, 0, 0], [0, -1.39, 0], [0, 0, -2.36]]}], "infrared_active_frequencies_cm-1": [68, 70, 116, 151, 163, 206, 231, 313, 358], "permittivity_that_each_adds": [2.36, 1.14, 5.8, 0.84, 0.07, 1.22, 0.87, 0.13, 1.08], "other_optical_frequencies_cm-1": [78, 93, 121, 130, 173, 210, 262], "highest_polar_longitudinal_frequency_cm-1": 431}, "ground_state": {"method": "r²SCAN", "program": "dft", "energy_above_hull_meV_per_atom": 0, "magnetic_order": "antiferromagnetic"}, "notes_on_the_results": {"notes": ["Perturbation theory here doesn't take r²SCAN with spin, so the electronic permittivity is HSE06's, on the same structure. The field's k-mesh was a little too coarse. So HSE06's response is corrected by half of the change that PBEsol+U shows from that mesh to a converged one, since HSE06's electronic permittivity changed by about that share in our tests. Uncorrected, the mean electronic permittivity is 4.58.", "Of the 13.5 that the ions add to the mean permittivity, 5.80 comes from the vibration at 116 cm⁻¹ (kinetic energy 70% Se, 17% Mn and 12% Ba), 2.36 from that at 68 cm⁻¹ (46% Ba, 24% Se, 16% Mn and 14% O) and 1.22 from that at 206 cm⁻¹ (88% F and 12% Ba). The polar vibrations' mean frequency, weighted by what each adds and taken over inverse squares, is 103 cm⁻¹.", "The lowest optical vibration's kinetic energy is 46% Ba, 24% Se, 16% Mn and 14% O, and the highest one's 91% O.", "Where the gap without exact exchange is narrow or closed, as it is here, HSE06's electronic permittivity can be far off.", "The structure's symmetry forbids piezoelectricity.", "For comparison, the crystal was relaxed again and calculated wholly in PBEsol, with a U of 3.9 eV on Mn. Its volume there is 1.7% smaller. That gives a mean electronic permittivity of 5.17 and a static one of 18.3, with the lowest vibration at 59 cm⁻¹. That relaxation, and any run in PBEsol with phonons or Berry phases, count in this record's times, but not in its values.", "The remaining notes are on the crystal's structure and ground state.", "Without a U, the gap in r²SCAN of a compound with moments on an open d shell can be several times too narrow."]}, "run_times": {"this_property": ["r²SCAN finite-difference Γ-point phonons with their ground state (18 atoms, 50 k-points, spin-polarised): 7.7 min on 16 vCPUs (Intel Xeon).", "r²SCAN single point with Berry-phase polarisation (18 atoms, 98 k-points, spin-polarised): 3.9 min on 4 vCPUs (AMD EPYC).", "r²SCAN single point with Berry-phase polarisation, 12 runs (18 atoms, 98 k-points, spin-polarised): 76 s to 5.1 min each on 16 vCPUs, summing to 26 min.", "HSE06 single point (18 atoms, 25 k-points, spin-polarised): 97 s on 16 vCPUs (AMD EPYC).", "HSE06 DFPT permittivity and Born charges with their ground state (18 atoms, 25 k-points, spin-polarised): 12 min on 32 vCPUs (AMD EPYC).", "PBEsol+U single point, 3 runs (18 atoms, spin-polarised): from 28 s (32 k-points) to 71 s (128 k-points) on 4 vCPUs, summing to 2.4 min.", "PBEsol+U single point with band energies, 4 runs (18 atoms, 128 k-points, spin-polarised): from 12 s to 20 s (both of those: bands at 42 k-points) on 16 vCPUs (AMD EPYC), summing to 59 s.", "PBEsol+U DFPT permittivity and Born charges with their ground state, 2 runs (18 atoms, spin-polarised): 51 s (25 k-points) and 6.9 min (50 k-points, 144-point k-mesh for the field's response in a reduced basis) on 16 vCPUs (AMD EPYC).", "PBEsol+U relaxation (18 atoms, 32 k-points, spin-polarised, 6 steps): 79 s on 4 vCPUs (AMD EPYC).", "PBEsol+U DFPT Γ-point phonons, permittivity and Born charges with their ground state (18 atoms, 50 k-points, 144-point k-mesh for the field's response in a reduced basis, spin-polarised): 10 min on 16 vCPUs (AMD EPYC).", "Together these used 21 vCPU-hours."]}}